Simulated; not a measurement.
{"formula": "CoIr", "space_group": "I4_1/amd", "property": "relaxed structure and formation energy", "method": {"name": "r²SCAN", "program": "our DFT code", "known_error": "On magnetic metals in our tests, it missed measured formation enthalpies by 0.08 eV per atom and volumes by 2% on average. Its competing phases and elements may have used one too. Put on one zero, their energies agreed within 0.13 meV per atom in nine of ten, but about one magnetic run in fifty ended in another state."}, "notes": ["A learned potential took the relaxation's first steps, and DFT finished it. No distortion of lower symmetry was looked for, except any that an order of spins or orbitals brings, so the crystal may be unstable against one.", "The values with spin–orbit coupling rest on a further run, with no atom moved and the spins started along c. All the others leave it out. In our tests on six compounds, our DFT code and VASP differed by 0.01 eV per atom on average in the coupling's effect on the formation energy.", "The hull is built from a list of measured and predicted phases of these elements, in the same method. Most of those were relaxed by a learned potential and then loosely by DFT, which in a few left the potential's cell as it was.", "In our tests the cohesive energies of 22 transition metals missed by 0.4 eV per atom on average, and a compound carries its elements' errors in proportion.", "The states at the Fermi level are averaged over about 0.1 eV.", "The formation energy is relative to ferromagnetic fcc Co (lower in r²SCAN than its usual form) and fcc Ir.", "r²SCAN puts the magnetic metals Cr, Fe and Co too low in energy beside many of their compounds, so one that has been made can seem unstable, most of all where that element is among its competing phases. In our tests, the formation energies of CoSb, Co₂P, Zr₂Co, HfCo₂, FeGe, FeSi and Cr₃Si lay about 0.1 to 0.2 eV per atom above measured ones, but those of Pt's alloys with Cr or Fe (CrPt₃, FePt, FePt₃ and Fe₃Pt) lay about as far below.", "A non-collinear magnetic order, of which none was calculated, may be lower.", "r²SCAN can give a metal moments that are too large, or that the real one lacks, and can choose the wrong order."], "values": {"formation_energy_eV_per_atom": 0.06, "energy_above_hull_meV_per_atom": 60, "cohesive_energy_eV_per_atom": 5.87, "band_gap_eV": 0.0, "states_at_fermi_level_per_eV_per_atom": 0.95, "unenhanced_sommerfeld_coefficient_mJ_per_K2_per_mol_of_atoms": 2.23, "density_g_per_cm3": 16.51, "volume_Å3_per_atom": 12.63, "magnetic_order": "ferromagnetic", "kind_of_order_is_decided_in_this_method": true, "net_moment_μB_per_formula_unit": 1.87, "formation_energy_with_spin_orbit_eV_per_atom": 0.049, "band_gap_with_spin_orbit_eV": 0.0, "states_at_fermi_level_with_spin_orbit_per_eV_per_atom": 0.99, "dimensions_of_bonding": 3, "is_polar": false, "nearest_neighbours_Å": {"Co–Co": 2.61, "Co–Ir": 2.61}, "neighbours": {"Co": "4 Co at 2.61 Å and 8 Ir (4 at 2.61 and 4 at 2.62 Å) [cuboctahedron]", "Ir": "8 Co (4 at 2.61 and 4 at 2.62 Å) and 4 Ir at 2.61 Å [cuboctahedron]"}, "lowest_mixture_of_other_formulas": [{"formula": "Co", "share_of_atoms": 0.5}, {"formula": "Ir", "share_of_atoms": 0.5}], "energy_above_that_mixture_meV_per_atom": 60}, "structure": {"origin_choice": 2, "cell": {"a": 3.7, "c": 7.379}, "sites": [["Co", "4a", 0, 0.75, 0.125], ["Ir", "4b", 0, 0.25, 0.375]], "relaxed_in": "r²SCAN", "before_relaxation": {"source": "a calculated one from the Alexandria database", "space_group": "I4_1/amd", "origin_choice": 2, "cell": {"a": 3.672, "c": 7.512}, "sites": [["Co", "4a", 0, 0.75, 0.125], ["Ir", "4b", 0, 0.25, 0.375]]}}, "notes_on_the_results": {"notes": ["Another structure of this formula, one from the Materials Project in space group P-6m2, lies 49 meV per atom below the crystal. That structure has a formation energy of 0.011 eV per atom and 12.9 Å³ per atom, and is listed with 2 atoms in its primitive cell. On its own mesh of k-points, that structure's gap is zero in r²SCAN.", "The relaxed crystal is itself among the listed phases, one from Alexandria."]}, "run_times": {"relaxation_and_ground_state": ["The learned potential PET-OMat, first guess at the structure, which DFT may not use (4 atoms): 6 s on 4 vCPUs (AMD EPYC).", "Our DFT code, r²SCAN single point, 6 runs: from 5 s (4 atoms, 200 k-points, spin-polarised) to 14 s (8 atoms, 432 k-points, spin-polarised, light settings) on 4 vCPUs (AMD EPYC), summing to 53 s.", "Our DFT code, r²SCAN single point, 7 runs (spin-polarised): from 9 s (8 atoms, 512 k-points, light settings) to 59 s (16 atoms, 1,200 k-points) on 16 vCPUs (AMD EPYC), summing to 2.5 min.", "Our DFT code, r²SCAN relaxation, 2 runs (4 atoms, 800 k-points, spin-polarised): 22 s (6 steps) and 28 s (10 steps) on 4 vCPUs (AMD EPYC).", "Our DFT code, r²SCAN relaxation, 4 runs (spin-polarised): from 15 s (4 atoms, 4,500 k-points, 5 steps) to 33 s (16 atoms, 192 k-points, 6 steps) on 16 vCPUs (AMD EPYC), summing to 80 s.", "Our DFT code, r²SCAN single point with band energies (4 atoms, 4,800 k-points, bands at 336 k-points, spin-polarised): 17 s on 16 vCPUs (AMD EPYC).", "Our DFT code, r²SCAN single point with density of states (4 atoms, 3,456 k-points, spin-polarised): 10 s on 16 vCPUs (AMD EPYC).", "Our DFT code, r²SCAN+SOC single point with density of states (4 atoms, 3,456 k-points): 1.8 min on 16 vCPUs (AMD EPYC).", "Together these used 1.7 vCPU-hours."]}}